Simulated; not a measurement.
{"formula": "Sr2AuN", "space_group": "R3m", "property": "Mössbauer parameters", "of": {"nucleus": "197Au"}, "method": {"name": "r²SCAN", "program": "dft", "known_error": "Those of linear gold(I) were 11 to 38% too small, and those of square-planar gold(III) up to 1.9 mm/s off, most of all where the measured one is near zero."}, "notes": ["Spin–orbit coupling is left out, which can move the gradients at and beside Au. In our tests it moved some heavy elements' by next to nothing, and Bi's in Bi₂Se₃ by over half.", "The line was fitted to shifts from −1.47 to +2.45 mm/s, so one outside that range may be further off."], "caution": "The crystal's structure or ground state is in some doubt; see the notes after the results.", "values": {"sites": {"Au": {"isomer_shift_mm_per_s": null, "quadrupole_splitting_mm_per_s": 0.74, "Vzz_1e21_V_per_m2": 7.0, "asymmetry": 0, "Vzz_axis": "along c"}}}, "structure": {"cell": {"a": 3.865, "c": 22.417}, "sites": [["Sr", "3a", 0, 0, 0], ["Sr", "3a", 0, 0, 0.212], ["Au", "3a", 0, 0, 0.439], ["N", "3a", 0, 0, 0.6055]], "relaxed_in": "r²SCAN", "starting_structure": "a calculated one from the Alexandria database"}, "ground_state": {"method": "r²SCAN", "program": "dft", "energy_above_hull_meV_per_atom": 15, "magnetic_order": "none"}, "notes_on_the_results": {"notes": ["The parameters are for atoms at rest. Velocities are for the γ ray of 77.3 keV. The splitting has the sign of eQVzz, for the ground level's tabulated quadrupole moment Q of +547 mb (Stone, IAEA, INDC(NDS)-0833, 2021).", "At Au the isomer shift comes out as +8.56 mm/s.", "By Löwdin's projections in the DFT code, Au's d orbitals hold 9.79 electrons, and dxy + dx²−y² − (dxz + dyz)/2 − dz² is +0.02, with z along the axis of Vzz. These counts move charge from anions to cations, so they compare only between sites with like neighbours, and to about 0.03 electron. A positive imbalance makes Vzz more positive, but uneven p orbitals, which aren't counted, often outweigh it.", "The isomer shift is against a source in Pt, from the density at the nucleus by a straight line that is fitted to the measured shifts of 12 sites. It misses those by nearly a fifth of their range, so the shift isn't given as a value.", "The remaining notes are on the crystal's structure and ground state.", "Another structure of this formula, a measured one (COD 1510242) in space group Cmcm, lies 12 meV per atom below the crystal.", "At its size, the gap in r²SCAN is typically 20 to 40% too narrow, by our tests, and can be under half the real one."]}, "run_times": {"this_property": ["r²SCAN single point with electric field gradients (4 atoms, 400 k-points): 14 s on 4 vCPUs (Intel Xeon).", "r²SCAN single point (4 atoms, 400 k-points): 8 s on 4 vCPUs (AMD EPYC).", "Together these used 88 vCPU-seconds."]}}